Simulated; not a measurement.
{"formula": "COS", "space_group": "R3m", "property": "Bader charges", "method": {"name": "r²SCAN+rVV10, with Bader's analysis of the density", "program": "our DFT code", "known_error": "In our tests on over 100 crystals, our DFT code's and VASP's mean charges of an element differed by 0.01 e in the median, and by about 0.3 e at most, in perchlorates, where our DFT code's match a calculation with all the electrons."}, "notes": ["A Bader charge is not an oxidation state: in a salt it's usually smaller, and in an alloy it also counts how the atoms share the space.", "Our own script averages the atoms' charges, and gives any maximum of the density on a bond between two like atoms of a non-metal or metalloid to those atoms.", "The remaining notes are on the crystal's structure and ground state.", "In a crystal of molecules, the gap in r²SCAN+rVV10 was typically 35 to 45% narrower than by G₀W₀ in our tests."], "structure": {"cell": {"a": 6.016, "c": 5.821}, "sites": [["C", "3a", 0, 0, 0], ["O", "3a", 0, 0, 0.1992], ["S", "3a", 0, 0, 0.7324]], "relaxed_in": "r²SCAN+rVV10", "starting_structure": "a calculated one from the Materials Project"}, "values": {"mean_charges_e": {"C": 0.57, "O": -1.17, "S": 0.59}, "mean_basin_volumes_Å3": {"C": 11.0, "O": 20.0, "S": 29.9}}, "ground_state": {"method": "r²SCAN+rVV10", "program": "our DFT code", "energy_above_hull_meV_per_atom": 162, "magnetic_order": "none"}, "run_times": {"this_property": ["Our DFT code, r²SCAN+rVV10 single point with Bader charges (3 atoms, 686 k-points): 10 s on 4 vCPUs (Intel Xeon)."]}}